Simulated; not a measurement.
{"material": "amorphous In₂O₃", "defect": "V in place of In", "method": "These results are calculated by density functional theory, in the hybrid HSE06 unless a key names another functional. The film is modelled by 6 periodic cells, with no surface, which were chosen from 8 for a low energy and a wide gap. First the learned potential PET-MAD-S 1.6 quenched them from the melt at about 60 K/ps, with springs to keep hot anions from pairing. r²SCAN then aged each by keeping whichever of over 100 local disturbances lowered it, and r²SCAN+rVV10 relaxed it to zero stress. Plain r²SCAN then relaxed its atoms once more. Each site is a random In atom of a cell. The film only relaxes about the defect, and isn't melted or annealed with it, so an impurity that was there during growth may be bonded otherwise. Our plane-wave PAW DFT code relaxed each charge at fixed volume and spin, first in r²SCAN (500 eV) from distorted starts and from the neighbouring charges' structures, and then in HSE06 (450 eV) from the best of those, at the k-point (¼, ¼, ¼), with Γ too for the band edges. Spin–orbit coupling and zero-point motion are left out. Charged cells have Kumagai and Oba's correction, and vertical levels that of Gake et al., both in our own code, with the film's dielectric constants from perturbation theory in r²SCAN, at Γ in one to three of its cells.", "known_error": "In our tests, mostly on vacancies, H and main-group guests in oxides and nitrides, a site's thermodynamic level in HSE06 moved by 0.05 eV in VASP at the same structures (root mean square), by 0.2 in a cell four times as large, and by 0.2 with 60% more starts, which moved a mean of six sites by 0.1. Most hardly moved, and a few by 1 eV or more. Those starts moved HSE06's vertical levels by 0.4 eV, and formation energies in both HSE06 and r²SCAN by 0.2, apart from two sites in Si₃N₄. Where we compared them, HSE06's gaps of such cells lay from about 1.5 eV under measured ones (SiO₂ and AlN) to about 1 over (Nb₂O₅), so whether a level near an edge is in a real film's gap isn't settled.", "check_against_measurements": "In HSE06, eleven vertical levels in amorphous oxides were 0.9 eV from measured absorption, photoemission and detrapping energies (root mean square), which misses our bar of 0.6, though an absorption also has the attraction that these leave out. The error in a change was 1.2 eV, against 2.1 for predicting none. HSE06's thermodynamic levels in two silicate glasses failed against redox potentials in melts: under 80% of pairs were in order, and changes were worse than predicting none. A melt compensates each charge and these cells don't, and the errors follow the defect's charge, by about 1 eV for each unit.", "definitions": "A level is the Fermi level at which two relaxed charges are equal in energy, whatever barrier lies between them. A vertical level keeps the atoms of its first charge, and has no attraction between electron and hole. Each method's edges are its own highest filled and lowest empty levels of the same cell with nothing added. They can be tail states, and they and the film's own traps can lie on the miscoordinated atoms that a fast quench leaves. U is the level at which a charge gains an electron less that at which it loses one. It is given only at sites where every carrier is on or beside the defect, and the spin on the V changes in both steps with no bond between anions made or broken, so its mean needn't be the difference of the mean levels. A carrier counts as spread if under about half of it lies in a sphere of 15 atoms' volume. So small a cell can't hold a shallow, hydrogen-like state. A state with no unpaired electron is spin-restricted. Each method has its own state of each charge, which is the lowest that it found, except that one with a spread carrier has to be 0.7 eV lower to count, and one with a carrier trapped elsewhere 0.5 eV. Charges that weren't tried can be lower, as the film itself can trap further carriers. A bond is any contact within 0.45 Å of the covalent radii's sum that no third atom bridges at over 80°. Formation energies have the Fermi level at the method's own valence edge, and exchange atoms with bcc V and tetragonal In. They leave out what the glass itself gained, where undoing the defect shows a gain. If the V held all the change, its formal valence would be the charge plus 3. An atom's spin or share is that in its Voronoi cell.", "charges_tried": ["+2", "+1", "0", "−1"], "site": "1 of 6", "place_angstrom": [2.28, 4.39, 0.65], "bonds_of_the_In_that_was_there_in_r2scan": "O at 2.11, O at 2.13, O at 2.21, O at 2.21, O at 2.26, O at 2.32 Å", "the_host_cells_atoms_by_number_of_bonds_in_r2scan": {"In": {"5": 13, "6": 28, "7": 1}, "O": {"3": 12, "4": 51}}, "structure_before_relaxing_made_from_the_r2scan_host": {"lattice_angstrom": [[11.032, 0.12, -0.12], [0.121, 11.403, -0.137], [-0.122, -0.139, 10.785]], "positions_angstrom": {"In1": [1.84, 6.7, 9.29], "In2": [9.65, 4.87, 6.31], "In3": [7.88, 2.33, 7.94], "In4": [6.54, 10.0, 7.52], "In5": [6.27, 4.1, 5.9], "In6": [9.14, 10.82, 5.7], "In7": [10.49, 5.0, 2.98], "In8": [1.48, 9.78, 8.03], "In9": [4.71, 3.44, 9.56], "In10": [9.07, 2.32, 4.21], "In11": [7.63, 8.54, 10.56], "In12": [1.3, 7.07, 5.53], "In13": [3.9, 9.38, 10.35], "In14": [7.4, 5.58, 8.67], "In15": [5.98, 8.79, 2.44], "In16": [9.4, 11.39, 9.0], "In17": [10.43, 6.89, 0.0], "In18": [6.09, 0.4, -0.04], "In19": [8.51, 10.86, 2.52], "In20": [4.2, 5.75, 4.13], "In21": [5.63, 0.68, 4.68], "In22": [3.38, 11.33, 2.55], "In23": [8.11, 2.72, 0.98], "In24": [0.84, 10.87, 4.02], "In25": [10.73, 3.53, 9.24], "In26": [0.56, 1.65, 6.93], "In27": [2.47, 4.25, 6.71], "In28": [9.64, 7.98, 3.02], "In29": [0.61, 9.61, 0.47], "In30": [5.18, 3.11, 2.17], "In31": [4.46, 6.92, 7.6], "In32": [0.08, 1.75, 1.26], "In33": [7.37, 5.61, 2.56], "In34": [3.83, 9.44, 5.34], "In35": [2.07, 2.82, 3.87], "In36": [2.38, 7.63, 2.38], "In37": [2.73, 0.99, 10.05], "In38": [7.23, 7.51, 5.22], "In39": [3.84, 1.33, 7.13], "In40": [9.63, 8.28, 7.76], "In41": [5.04, 6.34, 0.45], "O42": [11.32, 8.32, 9.04], "O43": [1.25, 2.34, 10.48], "O44": [8.19, 3.18, 5.94], "O45": [7.68, 1.35, 9.94], "O46": [2.03, 0.44, 7.96], "O47": [2.35, 4.81, 4.66], "O48": [10.49, 6.82, 6.45], "O49": [4.59, 5.3, 6.25], "O50": [3.22, 8.25, 8.75], "O51": [1.77, 9.74, 2.3], "O52": [2.76, 11.08, 4.61], "O53": [3.21, 3.07, 8.21], "O54": [5.43, 2.2, 6.05], "O55": [7.74, 0.29, 7.35], "O56": [4.25, 8.27, 1.21], "O57": [9.4, 1.28, 2.34], "O58": [3.17, 7.62, 4.33], "O59": [4.07, -0.02, 0.77], "O60": [2.27, 2.23, 5.83], "O61": [5.77, 9.8, 9.49], "O62": [5.76, 6.7, 9.25], "O63": [0.51, 6.91, 3.53], "O64": [2.31, 6.27, 7.27], "O65": [6.32, 3.76, 8.32], "O66": [4.71, 1.2, 9.24], "O67": [3.56, 5.47, -0.8], "O68": [9.75, 8.83, 0.98], "O69": [7.11, 10.25, 1.09], "O70": [8.75, 7.01, 9.4], "O71": [9.45, 6.16, 1.63], "O72": [8.15, 9.0, 6.35], "O73": [1.39, 7.55, 0.58], "O74": [6.29, 4.51, 0.84], "O75": [9.89, 3.36, 0.29], "O76": [3.86, 2.96, 0.55], "O77": [7.71, 0.51, 4.41], "O78": [5.44, 8.33, 6.4], "O79": [8.49, 3.82, 2.78], "O80": [10.48, 10.32, 7.35], "O81": [6.51, 1.6, 1.68], "O82": [0.45, 3.77, 7.38], "O83": [7.8, 9.0, 3.48], "O84": [1.85, 9.01, 6.16], "O85": [5.81, 4.33, 3.77], "O86": [10.61, 3.81, 4.65], "O87": [10.48, 0.92, 5.24], "O88": [7.49, 5.86, 6.55], "O89": [0.61, 5.17, 10.15], "O90": [10.02, 1.73, 8.23], "O91": [4.06, 1.83, 3.42], "O92": [5.01, 10.98, 6.34], "O93": [8.71, 6.36, 4.12], "O94": [8.34, 9.6, 8.96], "O95": [6.86, 7.3, 1.11], "O96": [2.03, 10.34, 10.03], "O97": [5.9, 6.99, 3.65], "O98": [10.11, 9.96, 3.85], "O99": [1.35, 1.07, 2.79], "O100": [1.04, 3.75, 2.24], "O101": [5.05, 10.3, 3.54], "O102": [3.52, 5.69, 2.01], "O103": [8.98, 4.29, 8.34], "O104": [10.66, 11.5, -0.05], "V105": [2.28, 4.39, 0.65]}}, "gap_in_hse06_ev": 2.2, "gap_in_r2scan_ev": 1.18, "levels": [{"charges": "+2/+1", "above_valence_edge_in_hse06_ev": 1.93, "below_conduction_edge_in_hse06_ev": 0.27, "above_valence_edge_in_r2scan_ev": 1.15}, {"charges": "+1/0", "above_valence_edge_in_hse06_ev": 2.23, "below_conduction_edge_in_hse06_ev": -0.04, "above_valence_edge_in_r2scan_ev": 1.81, "notes_on_hse06": ["Here it lies above the conduction edge, so charge 0 is at best metastable."]}, {"charges": "0/−1", "above_valence_edge_in_hse06_ev": null, "below_conduction_edge_in_hse06_ev": null, "notes_on_hse06": ["Here there is no value, as a carrier is spread over the cell at charge −1."]}], "vertical_levels": [{"from_charge": "+1", "to_charge": "+2", "above_valence_edge_in_hse06_ev": 0.32, "below_conduction_edge_in_hse06_ev": 1.88}, {"from_charge": "0", "to_charge": "+1", "above_valence_edge_in_hse06_ev": 0.95, "below_conduction_edge_in_hse06_ev": 1.25}], "u_by_charge_in_hse06_ev": {"+1": 0.31}, "states_in_hse06": [{"charge": "+2", "unpaired_electrons": 0, "lowest_of_the_charges_tried_at_fermi_levels": "below 1.93 eV", "formation_energy_in_r2scan_ev": -4.52, "correction_included_in_hse06_ev": 0.32, "bonds_of_the_added_V": "O at 1.67, O at 1.69, O at 1.70, O at 1.75 Å", "other_minima": [{"uncorrected_energy_over_this_in_hse06_ev": 0.3, "unpaired_electrons": 0}], "unpaired_electrons_tried_in_either_method": [0], "starts": {"HSE06": 2, "r²SCAN": 9}, "largest_force_ev_per_angstrom": 0.025, "relaxed_positions_of_atoms_that_moved_over_0.15_angstrom": {"In1": [1.69, 6.7, 9.35], "In3": [8.02, 2.31, 7.8], "In7": [11.16, 5.29, 3.28], "In8": [1.35, 10.03, 8.02], "In9": [4.83, 3.61, 9.49], "In10": [8.99, 2.42, 4.08], "In11": [7.82, 8.49, 10.71], "In12": [1.31, 7.35, 5.78], "In14": [7.49, 5.45, 8.68], "In17": [10.36, 6.61, 0.22], "In21": [5.72, 0.59, 4.83], "In22": [3.49, 11.21, 2.58], "In23": [8.23, 2.52, 0.84], "In24": [0.73, 11.12, 3.78], "In25": [10.87, 3.53, 9.19], "In29": [0.56, 9.49, 0.34], "In30": [5.54, 3.04, 2.31], "In32": [0.15, 1.66, 1.12], "In33": [7.51, 5.68, 2.75], "In35": [2.62, 2.66, 3.84], "In36": [2.33, 7.89, 2.46], "In39": [3.9, 1.45, 7.23], "In41": [4.98, 6.45, 0.33], "O42": [11.37, 8.49, 9.01], "O47": [2.26, 4.69, 4.41], "O50": [3.57, 7.56, 9.47], "O51": [1.71, 9.9, 2.13], "O52": [2.61, 10.93, 4.51], "O53": [3.35, 3.29, 8.14], "O61": [5.63, 9.88, 9.4], "O62": [5.55, 5.94, 9.17], "O63": [0.57, 7.2, 3.77], "O65": [6.45, 3.61, 8.19], "O66": [4.62, 1.42, 9.43], "O67": [3.14, 5.1, -0.39], "O68": [9.77, 8.68, 1.04], "O70": [8.69, 6.96, 9.52], "O71": [9.59, 6.06, 2.0], "O73": [1.29, 7.48, 0.69], "O74": [5.71, 4.35, 0.58], "O76": [3.38, 3.25, 1.8], "O79": [7.85, 3.64, 2.61], "O81": [6.59, 1.46, 1.55], "O84": [2.31, 8.92, 6.66], "O85": [5.63, 4.37, 3.87], "O86": [10.4, 3.94, 4.51], "O89": [0.22, 5.39, 9.69], "O91": [4.4, 1.56, 3.46], "O93": [8.69, 6.47, 4.32], "O99": [1.44, 1.31, 2.74], "O100": [1.06, 4.65, 1.61], "O101": [5.08, 10.19, 3.67], "O102": [3.46, 5.93, 2.09], "V105": [2.67, 4.65, 1.19]}}, {"charge": "+1", "unpaired_electrons": 1, "carriers": "on or beside the defect", "lowest_of_the_charges_tried_at_fermi_levels": "above 1.93 eV", "formation_energy_in_r2scan_ev": -3.37, "correction_included_in_hse06_ev": 0.02, "bonds_of_the_added_V": "O at 1.70, O at 1.87, O at 1.95, O at 1.95, O at 2.09 Å", "atoms_with_most_spin": [{"atom": "V105", "spin": 0.99}], "other_minima": [{"uncorrected_energy_over_this_in_hse06_ev": 0.71, "unpaired_electrons": 1, "carriers": "some spread over the cell"}], "unpaired_electrons_tried_in_either_method": [1], "starts": {"HSE06": 3, "r²SCAN": 12}, "largest_force_ev_per_angstrom": 0.039, "relaxed_positions_of_atoms_that_moved_over_0.15_angstrom": {"In11": [7.75, 8.5, 10.68], "In24": [0.77, 10.94, 3.87], "In32": [-0.02, 1.6, 1.16], "O44": [8.3, 3.28, 5.86], "O62": [5.59, 6.47, 9.26], "O67": [3.35, 5.31, -0.56], "O74": [6.15, 4.31, 0.55], "O76": [3.64, 3.0, 0.62], "O84": [1.96, 9.0, 6.29], "O86": [10.88, 3.53, 4.23], "O99": [1.33, 1.18, 2.68], "O100": [1.35, 4.11, 1.97], "O102": [3.66, 5.78, 2.09], "V105": [2.18, 4.15, 0.48]}}, {"charge": "0", "unpaired_electrons": 2, "carriers": "on or beside the defect", "formation_energy_in_r2scan_ev": -1.57, "bonds_of_the_added_V": "O at 1.93, O at 1.99, O at 2.11, O at 2.12, O at 2.15, O at 2.23 Å", "atoms_with_most_spin": [{"atom": "V105", "spin": 1.87}], "unpaired_electrons_tried_in_either_method": [0, 2], "starts": {"HSE06": 1, "r²SCAN": 11}, "largest_force_ev_per_angstrom": 0.016, "relaxed_positions_of_atoms_that_moved_over_0.15_angstrom": {"O76": [3.79, 3.12, 0.6], "O89": [0.71, 5.11, 10.27]}}, {"charge": "−1", "unpaired_electrons": 3, "carriers": "some spread over the cell", "bonds_of_the_added_V": "O at 1.93, O at 1.99, O at 2.11, O at 2.12, O at 2.15, O at 2.22 Å", "atoms_with_most_spin": [{"atom": "V105", "spin": 1.87}], "other_minima": [{"uncorrected_energy_over_this_in_hse06_ev": 0.0, "unpaired_electrons": 1}], "unpaired_electrons_tried_in_either_method": [1, 3], "starts": {"HSE06": 4, "r²SCAN": 12}, "largest_force_ev_per_angstrom": 0.021, "relaxed_positions_of_atoms_that_moved_over_0.15_angstrom": {"O76": [3.79, 3.11, 0.6], "O89": [0.71, 5.11, 10.27]}}]}